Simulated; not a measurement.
{"formula": "YTi2Ga4", "space_group": "I4/mmm", "property": "vacancy", "of": {"defect": "Ga vacancy", "charge": 0}, "method": {"name": "r²SCAN supercell, relaxed in a fixed cell", "program": "dft", "known_error": "In 25 pure metals the vacancy's energy was 0.3 eV from the measured one on average and up to 1.1 eV off; no alloy or metallic compound was checked, and of magnetic compounds only two oxides, whose O vacancies were 0.3 and 0.9 eV too high."}, "notes": ["It is in an antiferromagnetic supercell of 56 atoms that repeats every 11.0 Å.", "In the compound the chemical potential of Ga is at most its element's, and wherever it is lower, the vacancy costs less by as much.", "The remaining notes are on the crystal's structure and ground state.", "r²SCAN can give a metal moments that are too large, or that the real one lacks, and can choose the wrong order."], "values": {"formation_energy_with_its_atom_put_in_its_element_eV": 2.15, "the_same_with_no_atom_moved_eV": 2.29, "element_as": "α-Ga (space group Cmce)", "change_of_net_moment_muB": 0.0}, "structure": {"cell": {"a": 6.68, "c": 5.547}, "sites": [["Y", "2a", 0, 0, 0], ["Ti", "4d", 0, 0.5, 0.25], ["Ga", "8h", 0.3057, 0.3057, 0]], "relaxed_in": "r²SCAN", "starting_structure": "a measured one from the Crystallography Open Database"}, "ground_state": {"method": "r²SCAN", "program": "dft", "energy_above_hull_meV_per_atom": 24, "magnetic_order": "antiferromagnetic"}, "notes_on_the_results": {"notes": ["Relaxing moves the nearest atoms: 4 Ga by 0.03 Å inwards on average; 4 Ti by under 0.01 Å; 1 Y by 0.18 Å inwards.", "A learned potential (PET-OMat) gave DFT its first guess, and found no other low minimum by pushing the atoms around this vacancy."]}, "run_times": {"this_property": ["The learned potential PET-OMat, relaxations of a supercell with a vacancy (55 atoms, 1 defect position): 29 s on 16 vCPUs (AMD EPYC).", "r²SCAN relaxation in a fixed cell, 2 runs (3×3×3 k-mesh, spin-polarised): 2.4 min (55 atoms, 5 steps) and 3.9 min (56 atoms, 4 steps) on 16 vCPUs.", "r²SCAN single point, 3 runs (spin-polarised): from 36 s (14 atoms, 576 k-points) to 6.5 min (55 atoms, 144 k-points) on 16 vCPUs, summing to 8.5 min.", "r²SCAN single point (14 atoms, 108 k-points, spin-polarised): 44 s on 4 vCPUs (Intel Xeon).", "Together these used 4.1 vCPU-hours.", "Its runs, timed or not, include those on the perfect crystal, but not any shared ones behind its element's energy."]}}